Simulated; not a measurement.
{"formula": "C17H13N3O", "space_group": "P-1", "property": "band gap", "method": {"name": "HSE06, without phonons or spin–orbit coupling, but for the values that name the coupling", "program": "dft", "known_error": ""}, "notes": ["HSE06's band edges were sought on its k-mesh, at points where the ground state's bands lie at or near their edges, and where its own levels pointed to a narrower gap. So a place that symmetry doesn't fix is usually taken from those bands, and is only rough.", "Coordinates of k are in the reciprocal axes of the conventional cell."], "structure": {"cell": {"a": 8.016, "b": 9.11, "c": 9.36, "alpha": 75.16, "beta": 85.33, "gamma": 86.17}, "sites": [["C", "2i", -0.0049, 0.2041, 0.2097], ["C", "2i", 0.04, 0.4627, 0.3077], ["C", "2i", 0.0654, 0.5288, 0.8042], ["C", "2i", 0.0875, 0.6578, 0.8535], ["C", "2i", 0.1009, 0.1943, 0.3222], ["C", "2i", 0.1242, 0.3243, 0.3705], ["C", "2i", 0.2367, 0.3201, 0.4828], ["C", "2i", 0.2695, 0.135, 0.7397], ["C", "2i", 0.2699, 0.8991, 0.0277], ["C", "2i", 0.2743, 0.7806, 0.1547], ["C", "2i", 0.3418, 0.2268, 0.5957], ["C", "2i", 0.3665, 0.7875, 0.547], ["C", "2i", 0.392, 0.9015, 0.9116], ["C", "2i", 0.3984, 0.6645, 0.1688], ["C", "2i", 0.4805, 0.3317, 0.9471], ["C", "2i", 0.4826, 0.2144, 0.0754], ["C", "2i", 0.4935, 0.8454, 0.4259], ["H", "2i", 0.0233, 0.8957, 0.8291], ["H", "2i", 0.0575, 0.5622, 0.347], ["H", "2i", 0.1287, 0.4208, 0.8524], ["H", "2i", 0.1691, 0.6512, 0.9421], ["H", "2i", 0.1699, 0.0888, 0.3694], ["H", "2i", 0.1737, 0.9891, 0.0184], ["H", "2i", 0.1784, 0.7816, 0.243], ["H", "2i", 0.2587, 0.8673, 0.5436], ["H", "2i", 0.3248, 0.6782, 0.5384], ["H", "2i", 0.3837, 0.4218, 0.9386], ["H", "2i", 0.3867, 0.2105, 0.1641], ["H", "2i", 0.4027, 0.5734, 0.2693], ["H", "2i", 0.4189, 0.7667, 0.6551], ["O", "2i", 0.1332, 0.1551, 0.8025], ["N", "2i", 0.3044, 0.4002, 0.5506], ["N", "2i", 0.3907, 0.0205, 0.7822], ["N", "2i", 0.4685, 0.9654, 0.3199]], "relaxed_in": "r²SCAN+rVV10", "starting_structure": "a measured one from the Crystallography Open Database"}, "values": {"band_gap_eV": 3.15, "gap_type": "indirect", "valence_top_at": "zone-boundary point k = (0.5, 0.5, 0)", "conduction_bottom_at": "zone-boundary point k = (0, 0.5, 0.5)", "least_direct_gap_eV": 3.19, "least_direct_gap_at": "near k = (0.04, −0.24, 0.36)", "band_gap_with_spin_orbit_eV": 3.15}, "ground_state": {"method": "r²SCAN+rVV10", "program": "dft", "energy_above_hull_meV_per_atom": 275, "band_gap_eV": 2.34, "magnetic_order": "none"}, "notes_on_the_results": {"notes": ["Spin–orbit coupling doesn't change the gap in r²SCAN on this structure, and so is taken not to change HSE06's.", "The remaining notes are on the crystal's structure and ground state.", "Its volume ends 6% smaller than in the measured structure from which it began. The calculation leaves out thermal and zero-point expansion."]}, "run_times": {"this_property": ["HSE06 single point with band energies (68 atoms, 18 k-points, bands at 7 k-points): 46 s on 32 vCPUs (Intel Xeon).", "r²SCAN single point, 2 runs (68 atoms): 8 s (18 k-points) and 18 s (64 k-points) on 16 vCPUs (AMD EPYC).", "r²SCAN single point with band energies, 3 runs (68 atoms, 18 k-points): from 8 s (bands at 15 k-points) to 20 s (bands at 94 k-points) on 16 vCPUs (AMD EPYC), summing to 46 s.", "r²SCAN+SOC single point with band energies (68 atoms, 18 k-points, with a search for the band edges over many further k-points): 27 s on 16 vCPUs (AMD EPYC).", "Together these used 51 vCPU-minutes.", "Of these, the runs added for a study of the band edges with spin–orbit coupling (methods run: r²SCAN, r²SCAN+SOC) used 26 vCPU-minutes.", "A calculation may also rest on runs that weren't added for it."]}}